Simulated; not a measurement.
{"series": "Fluorite oxides with 2 Si on cation sites, in a cell of 32 formula units, as a (001) film at -2% strain", "what_changes": "the host", "about": "These values are gathered from the members' own records, and the series may have further members that aren't given here. A pair of members is compared in the methods that have both. The methods disagree on it if two put it in opposite orders, each by more than any stated margin, and it's otherwise too close to tell if one is within that margin. Signs are counted likewise. A percentage is null where the mean size is within the margin. Agreement between methods doesn't show that they're right.", "quantities": [{"quantity": "the monoclinic (P2₁/c) phase's energy over that of the polar phase in the film's named orientation, in meV per formula unit"}, {"quantity": "the tetragonal (P4₂/nmc) phase's energy over that of the polar phase in the film's named orientation, in meV per formula unit"}, {"quantity": "the best-oriented polar phase's energy over that of the polar phase in the film's named orientation, in meV per formula unit"}, {"quantity": "the polar phase's gap, in eV", "methods_and_checks": ["DFT, from structures that the learned potential PET-MAD proposed. Each semilocal functional has its own relaxations, and any other method is a single point on those of r²SCAN+rVV10. A film is a bulk cell, strained from its own composition's stress-free polar phase. The gap counts a defect's level. The nearest checks against measurements follow. The HSE06 gap, against a film of Hf0.5Zr0.5O2: 6% too high on 1 value (mark 10%). This met our marks."], "members": [{"member": "Hf0.5Zr0.5O2", "r²SCAN": 4.42, "PBEsol": 3.95, "LDA": 3.93, "HSE06": 5.54}, {"member": "HfO2", "r²SCAN": 4.84, "PBEsol": 4.2, "LDA": 4.16, "HSE06": 5.96}, {"member": "ZrO2", "r²SCAN": 4.2, "PBEsol": 3.78, "LDA": 3.77, "HSE06": 5.32}], "agreement": {"margin": 0.03, "all methods": {"on_each_member's_sign": {"agree": 3, "disagree": 0}, "on_each_pair's_order": {"agree": 3, "disagree": 0}}}}, {"quantity": "the barrier to uniform reversal by the tetragonal structure, in meV per formula unit"}, {"quantity": "the barrier to uniform reversal across the cation planes, in meV per formula unit"}, {"quantity": "the barrier on the lowest free path found, in meV per formula unit"}, {"quantity": "the polarisation that reverses by the tetragonal structure, in μC/cm²", "methods_and_checks": ["DFT, from structures that the learned potential PET-MAD proposed. Each semilocal functional has its own relaxations, and any other method is a single point on those of r²SCAN+rVV10. A film is a bulk cell, strained from its own composition's stress-free polar phase. The nearest checks against measurements follow, for r²SCAN+rVV10. The polarisation by the tetragonal route, against spontaneous ones inferred from Y-doped HfO2 films: 12% off on 3 values (mark 20%). This met our marks. That polarisation, against √3 times the remanent one of (111) HfO2 films with Ce, Y or Zr: 2.1 times as large on 5 values (mark 20%); the changes are 46% off; 2 of 2 go the right way. This missed our marks. A remanent value counts only the part of a film that is polar and switches."], "members": [{"member": "Hf0.5Zr0.5O2", "r²SCAN": 48.1, "PBEsol": 51.1, "LDA": 53.1}, {"member": "HfO2", "r²SCAN": 50.0, "PBEsol": 52.7, "LDA": 55.1}, {"member": "ZrO2", "r²SCAN": 49.0, "PBEsol": 50.8, "LDA": 52.2}], "agreement": {"margin": 0.3, "all methods": {"on_each_member's_sign": {"agree": 3, "disagree": 0}, "on_each_pair's_order": {"agree": 2, "disagree": 1}}}}, {"quantity": "the polarisation that reverses across the cation planes, in μC/cm²", "methods_and_checks": ["DFT, from structures that the learned potential PET-MAD proposed. Each semilocal functional has its own relaxations, and any other method is a single point on those of r²SCAN+rVV10. A film is a bulk cell, strained from its own composition's stress-free polar phase. The nearest checks against measurements follow, for r²SCAN+rVV10. The polarisation by the tetragonal route, against spontaneous ones inferred from Y-doped HfO2 films: 12% off on 3 values (mark 20%). This met our marks. That polarisation, against √3 times the remanent one of (111) HfO2 films with Ce, Y or Zr: 2.1 times as large on 5 values (mark 20%); the changes are 46% off; 2 of 2 go the right way. This missed our marks. A remanent value counts only the part of a film that is polar and switches."], "members": [{"member": "Hf0.5Zr0.5O2", "r²SCAN": 80.7, "PBEsol": 78.3, "LDA": 77.9}, {"member": "HfO2", "r²SCAN": 78.6, "PBEsol": 76.2, "LDA": 75.7}, {"member": "ZrO2", "r²SCAN": 78.8, "PBEsol": 77.7, "LDA": 77.8}], "agreement": {"margin": 0.3, "all methods": {"on_each_member's_sign": {"agree": 3, "disagree": 0}, "on_each_pair's_order": {"agree": 1, "disagree": 0, "too_close_to_tell": 2}}}}]}